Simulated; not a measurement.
{"formula": "Co3Ru", "space_group": "P-6m2", "property": "Raman spectrum", "method": {"name": "harmonic modes at Γ, from force constants by displacements in r²SCAN", "program": "The DFT code, with our own scripts for the modes and their symmetries", "known_error": "In our tests on 8 metals, half of 23 measured Raman lines were met within 2.1%, but three were 13 to 15% off."}, "notes": ["The lines' areas aren't calculated.", "Scattering by magnons is left out.", "The k-points can move a metal's low modes far: in our tests a denser mesh raised one by half in one metal, and made a large imaginary one real in another.", "The remaining notes are on the crystal's structure and ground state.", "r²SCAN puts the magnetic metals Cr, Fe and Co too low in energy beside many of their compounds, so one that has been made can seem unstable, most of all where that element is among its competing phases.", "r²SCAN can give a metal moments that are too large, or that the real one lacks, and can choose the wrong order."], "caution": "Some of these results are doubtful; see the notes after them.", "structure": {"cell": {"a": 2.574, "c": 8.062}, "sites": [["Co", "1a", 0, 0, 0], ["Co", "2h", "1/3", "2/3", 0.2428], ["Ru", "1b", 0, 0, 0.5]], "relaxed_in": "r²SCAN", "starting_structure": "an ordered model of a disordered alloy, made by putting other elements into a structure from the Materials Project or the Crystallography Open Database and relaxing it with the learned potential PET-OMat"}, "values": {"lines_allowed_by_symmetry": 4, "strongest_line_cm-1": null, "strongest_line_percent_of_area": null, "strongest_line_efficiency_1e-9_per_cm_per_sr": null, "total_efficiency_1e-9_per_cm_per_sr": null, "lines": [{"frequency_cm-1": 99, "symmetry": "E′", "kinetic_energy_and_motion": "Co 78%, Ru 22%"}, {"frequency_cm-1": 108, "symmetry": "E″", "kinetic_energy_and_motion": "Co 100%"}, {"frequency_cm-1": 160, "symmetry": "E′", "kinetic_energy_and_motion": "Co 58%, Ru 42%"}, {"frequency_cm-1": 253, "symmetry": "A1′", "kinetic_energy_and_motion": "Co 100%"}], "optical_modes_by_where_symmetry_allows_them": {"Raman": "A1′ + E″", "infrared": "2A2″", "Raman and infrared": "2E′"}}, "ground_state": {"method": "r²SCAN", "program": "dft", "energy_above_hull_meV_per_atom": 150, "magnetic_order": "antiferromagnetic"}, "notes_on_the_results": {"notes": ["In r²SCAN the crystal has no gap, so any laser would be in resonance.", "A separate calculation of its harmonic spectrum, by frozen waves, found no imaginary mode at its own wavevectors.", "The remaining notes are on the crystal's structure and ground state.", "Another structure of this formula, one built by analogy with a form of RuIr₃, in space group I4/mmm, lies 11 meV per atom below the crystal."]}, "run_times": {"this_property": ["r²SCAN finite-difference Γ-point phonons with their ground state (8 atoms, 1,083 k-points, spin-polarised): 9.5 min on 16 vCPUs (AMD EPYC)."]}}